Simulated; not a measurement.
{"material": "amorphous Zr₅₄Nb₄₆", "nominal_atomic_percent": {"Nb": 46.0, "Zr": 54.0}, "how_its_cells_were_made": "The learned potential PET-MAD-S 1.6 cooled 6 melts of about 100 atoms (starting temperature 2000 to 2200 K) at 16 to 150 K/ps, with its pressure corrected to DFT's, to 45% of their starting temperature, and then to 300 K in a few ps. VASP, in r²SCAN at one k-point, without spin, then relaxed each glass's atoms and volume at 0 K. So fast a quench leaves more disorder than a real glass has, and the composition may really crystallise or unmix.", "cell": "Number 1 of 6. One cell's values scatter about the glass's.", "atoms_in_the_cell": {"Nb": 46, "Zr": 54}, "structure": {"method": "A learned potential's quench, relaxed in r²SCAN by VASP.", "cubic_cell_side_angstrom": 12.804, "positions_angstrom": {"Nb": [[2.93, 8.68, 11.48], [5.67, 8.57, 11.15], [10.55, 2.07, 11.15], [0.56, 5.88, 7.05], [4.81, 0.43, 4.82], [6.05, 5.28, 5.55], [1.42, 5.46, 9.62], [10.87, 5.22, 11.75], [11.79, 3.36, 0.62], [1.79, 1.82, 0.69], [8.24, 1.21, 11.65], [5.56, 10.01, 2.73], [6.52, 5.03, 1.46], [10.98, 3.95, 2.97], [12.43, 1.57, 2.88], [1.14, 10.2, 10.17], [7.78, 6.32, 11.87], [11.09, 9.59, 10.21], [4.97, 10.4, 0.22], [10.2, 12.1, 6.08], [7.61, 11.8, 1.45], [10.15, 1.51, 4.79], [7.64, 12.55, 6.78], [2.26, 8.1, 8.74], [4.79, 8.36, 8.51], [12.74, 12.16, 4.9], [4.24, 5.26, 3.31], [6.75, 1.08, 9.42], [9.38, 6.01, 1.6], [0.19, 9.43, 3.08], [2.5, 7.42, 3.3], [12.39, 8.1, 8.26], [1.26, 4.69, 12.25], [2.35, 5.35, 5.18], [8.62, 4.07, 10.12], [9.7, 1.41, 1.58], [5.99, 3.55, 8.42], [2.23, 6.6, 0.77], [8.8, 3.75, 0.33], [0.46, 3.01, 5.11], [10.19, 8.02, 12.38], [5.4, 2.82, 3.54], [1.12, 12.09, 2.22], [10.55, 6.92, 6.55], [12.15, 0.43, 0.37], [9.36, 6.5, 4.36]], "Zr": [[12.1, 12.29, 10.45], [7.58, 8.87, 0.78], [4.18, 11.09, 10.08], [6.72, 6.32, 9.07], [0.46, 2.43, 10.79], [7.08, 2.37, 6.01], [9.58, 9.69, 7.62], [6.75, 7.29, 3.47], [3.76, 5.59, 7.83], [8.17, 9.0, 10.28], [10.95, 4.05, 5.89], [2.07, 0.55, 6.22], [9.31, 2.0, 8.22], [5.74, 10.57, 5.42], [0.14, 7.41, 11.15], [12.41, 6.43, 4.18], [8.31, 10.03, 4.37], [4.37, 12.66, 1.95], [6.99, 11.46, 11.46], [9.84, 6.82, 9.48], [12.26, 6.67, 1.27], [1.28, 4.3, 2.48], [2.54, 9.63, 1.4], [6.56, 10.59, 8.31], [3.94, 3.63, 0.67], [6.71, 1.97, 1.21], [2.79, 10.86, 4.24], [11.18, 9.42, 5.13], [11.45, 4.32, 8.94], [6.18, 3.79, 11.39], [12.03, 1.28, 7.58], [7.45, 7.81, 6.46], [8.48, 4.82, 7.06], [1.49, 3.18, 7.85], [10.65, 11.76, 2.85], [2.16, 12.08, 12.21], [1.96, 0.2, 9.18], [8.21, 3.7, 3.58], [3.18, 10.63, 7.31], [4.86, 0.83, 11.82], [10.16, 8.8, 2.33], [4.88, 7.34, 0.96], [4.77, 0.57, 7.75], [12.7, 10.98, 7.6], [4.04, 6.02, 10.99], [12.51, 10.02, 0.18], [9.81, 11.31, 12.53], [1.27, 8.52, 5.79], [2.59, 1.79, 3.52], [9.3, 12.05, 9.32], [7.58, 0.26, 3.77], [3.98, 3.1, 6.07], [3.48, 3.03, 10.16], [4.31, 7.89, 5.55]]}}, "density": {"method": "The volume that VASP's r²SCAN gave after the learned potential's quench.", "known_error": "Against 31 measured amorphous metals it was 3% high on average, and its root-mean-square error in a change was 9%.", "g_per_cm3": 7.28}, "resistivity": {"method": "Calculated by the Kubo–Greenwood formula, in r²SCAN without spin, by our plane-wave PAW DFT code, at 500 eV on a shifted 3×3×3 mesh. The formula's delta function is broadened to a half-width of 0.1 eV at 1/e of its height. The conductivity is averaged over the axes. The structure is VASP's relaxed one, with no thermal motion, so the temperature enters only by the Fermi function. Spin–orbit coupling, localisation beyond the cell, and a real sample's impurities, voids and surfaces are left out.", "known_error": "It narrowly missed our bar on 93 measured amorphous metals with under 40% of Mn, Fe and Co. It was about 10% low on average, and the root-mean-square error of the logarithm was 26% (32% among films), against 53% for one constant. By a split made afterwards, the 71 that are based on transition metals give 21% against 28%, with 83% of clearly different pairs in the right order, where our bar is 85%. All ten that measure over 300 µΩ cm came out at 0.4 to 0.7 of that. Only one of the 93 held nitrogen, and none was a boride or phosphide of an early transition metal.", "at_300_k_microohm_cm": 123.0, "at_other_broadenings_microohm_cm": {"0.05 eV": 124.0, "0.2 eV": 121.0, "0.4 eV": 118.0}, "notes_on_the_results": {"cautions": ["Among the checked alloys that were calculated at 100 to 200 µΩ cm, one constant did as well as this method (22%), so a small difference from another such alloy may not be real."]}}, "density_of_states": {"method": "Our sums over the same levels, in r²SCAN without spin, by our plane-wave PAW DFT code, each broadened by exp(−x²/s²) with s = 0.15 eV, and counting both spins.", "known_error": "It wasn't checked against measurements. A measured Sommerfeld coefficient is larger than the bare one, by the electrons' coupling to vibrations and spins.", "at_the_fermi_level_per_ev_and_atom": 1.1}, "run_times": ["r²SCAN ground state and Kubo–Greenwood sums in our DFT code (100 atoms): 441 s on 16 vCPUs (AMD EPYC)."]}